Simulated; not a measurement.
{"formula": "Ca3Sc2Ge3O12", "space_group": "Ia-3d", "property": "lattice thermal conductivity", "of": {"temperature_K": 600}, "method": {"name": "the phonons' Boltzmann equation with three-phonon, four-phonon and isotope scattering, and wave-like tunnelling between branches, on forces from r²SCAN", "program": "The DFT code, phono3py 4.13 and FourPhonon 1.3, with our own scripts for the force constants and the isotopes' scattering", "known_error": "In our test of r²SCAN near 300 K on 44 crystals that are bonded in three dimensions, it lay typically 13% above single crystals' measured values and 50% above polycrystals', and one in ten was off by a factor of 2. Our tests used an earlier version of our scripts."}, "notes": ["The conductivity is a mean over directions, for the perfect lattice as it is at 0 K, whether or not that survives to this temperature.", "The force constants were fitted to the forces in 18 randomly displaced supercells, with Born charges found by perturbation theory with r²SCAN.", "The strongest bonds set the cubic forces' share, which says little of a loosely held atom.", "The carriers' medians are weighted by the heat that each mode carries, and that of the free path needn't be the product of the other two. These medians follow whichever modes still carry the heat, so more scattering can raise them.", "Branches are counted from the lowest at each wavevector.", "The phonons' mesh has 125 wavevectors, and a listed mode's share of the heat is that of all its equivalent wavevectors together. The modes nearest Γ also stand for the longer waves that the mesh misses, so their shares, and those of the lowest frequencies, depend on the mesh.", "Tunnelling between branches is in the conductivity, and is left out of the shares of the heat and of the medians.", "Wavevectors q are in the reciprocal axes of the conventional cell.", "The remaining notes are on the crystal's structure and ground state.", "The gap in r²SCAN is typically 20 to 30% too narrow, by our tests."], "structure": {"cell": {"a": 12.511}, "sites": [["Ca", "24c", 0.125, 0, 0.25], ["Sc", "16a", 0, 0, 0], ["Ge", "24d", 0.375, 0, 0.25], ["O", "96h", 0.0349, 0.0528, 0.6552]], "relaxed_in": "r²SCAN", "starting_structure": "a measured one from the Crystallography Open Database"}, "values": {"conductivity_W_per_m_K": 3.2, "isotopically_pure_conductivity_W_per_m_K": 3.2, "conductivity_in_100_nm_grains_W_per_m_K": 2.6, "frequency_below_which_heat_is_carried_in_100_nm_grains_cm-1": {"50%": 75, "90%": 213}, "percent_of_heat_by_the_lowest_three_branches_in_100_nm_grains": 63, "lattice_thermal_diffusivity_mm2_per_s": 1.0, "isochoric_heat_capacity_MJ_per_m3_K": 3.11, "heat_carriers": {"median_free_path_nm": 24, "median_speed_km_per_s": 3.9, "median_lifetime_ps": 5.7, "percent_of_heat_capacity_that_carries_half_the_heat": 0.33}, "frequency_below_which_heat_is_carried_cm-1": {"50%": 54, "90%": 185}, "percent_of_heat_by_frequency_cm-1": {"0 to 50": 22, "50 to 100": 53, "100 to 150": 12, "150 to 200": 5, "200 to 250": 3, "250 to 300": 1, "over 300": 5}, "percent_of_heat_by_branch": {"1": 25, "2": 21, "3": 26, "4": 2, "5": 3, "6": 2, "7 to 240": 22}, "modes_that_carry_the_most_heat": [{"branch": 3, "at": "q = (1/5, 1/5, 0)", "equivalent_wavevectors": 12, "frequency_cm-1": 54, "speed_km_per_s": 7.1, "lifetime_ps": 9.9, "percent_of_heat": 17.6}, {"branch": 1, "at": "q = (1/5, 1/5, 0)", "equivalent_wavevectors": 12, "frequency_cm-1": 30, "speed_km_per_s": 3.9, "lifetime_ps": 18, "percent_of_heat": 9.6}, {"branch": 2, "at": "q = (1/5, 1/5, 0)", "equivalent_wavevectors": 12, "frequency_cm-1": 33, "speed_km_per_s": 4.3, "lifetime_ps": 12, "percent_of_heat": 7.9}, {"branch": 1, "at": "q = (2/5, 1/5, 1/5)", "equivalent_wavevectors": 24, "frequency_cm-1": 52, "speed_km_per_s": 3.9, "lifetime_ps": 7.6, "percent_of_heat": 6.0}, {"branch": 2, "at": "q = (2/5, 1/5, 1/5)", "equivalent_wavevectors": 24, "frequency_cm-1": 54, "speed_km_per_s": 4.0, "lifetime_ps": 6.0, "percent_of_heat": 4.9}, {"branch": 3, "at": "q = (2/5, 1/5, 1/5)", "equivalent_wavevectors": 24, "frequency_cm-1": 92, "speed_km_per_s": 5.9, "lifetime_ps": 2.6, "percent_of_heat": 4.7}, {"branch": 1, "at": "q = (3/5, 1/5, 0)", "equivalent_wavevectors": 24, "frequency_cm-1": 64, "speed_km_per_s": 3.5, "lifetime_ps": 5.5, "percent_of_heat": 3.0}, {"branch": 2, "at": "q = (3/5, 1/5, 0)", "equivalent_wavevectors": 24, "frequency_cm-1": 66, "speed_km_per_s": 3.5, "lifetime_ps": 4.3, "percent_of_heat": 2.5}], "heat_capacity_weighted_anharmonic_linewidth_percent_of_frequency": 3.2, "cubic_forces_at_classical_thermal_displacements_percent_of_harmonic": 22, "four_phonon_percent_of_heat_carrying_phonons_scattering": 8, "tunnelling_percent_of_conductivity": 36}, "ground_state": {"method": "r²SCAN", "program": "dft", "energy_above_hull_meV_per_atom": 0, "magnetic_order": "none"}, "notes_on_the_results": {"notes": ["The isotopes' scattering is by Tamura's formula, with each atom's density of modes from our own sum over 4,166 wavevectors, in place of phono3py's widths. The Boltzmann equation's time includes two further solutions that were made as checks.", "The conductivity may not be converged, since the mesh of phonons has only 125 wavevectors.", "The conductivity would be 6% higher without four-phonon scattering, and unchanged in the relaxation-time approximation.", "Our own correction for the longest sound waves, which phono3py's mesh samples poorly, gives 12% of the conductivity.", "The grains' walls are taken to scatter every phonon. The conductivity in grains includes 1.1 W/(m K) of tunnelling, which was calculated again with the walls' scattering added to the modes' widths.", "Tunnelling isn't calculated again for the mean values without four-phonon scattering and with one isotope of each element, but is held at 1.1 W/(m K).", "By the fitted force constants, the lowest optical mode at Γ is 105 cm⁻¹, with 43% of its kinetic energy on Ge, 24% on O, 22% on Sc and 11% on Ca; and the lowest mode of the waves that double the cell, at N, is 70 cm⁻¹, moving the atoms mostly across the wavevector, with 37% of its kinetic energy on Ge, 29% on O, 18% on Ca and 16% on Sc. A mode can be low because its atoms are heavy, so these shares needn't show which atom is held most loosely.", "A separate calculation of its harmonic spectrum, by frozen waves, found no imaginary mode at its own wavevectors."]}, "run_times": {"this_property": ["Drawing of randomly displaced supercells: 7 s on 4 vCPUs (Intel Xeon).", "r²SCAN single point, 22 runs: from 37 s (320 atoms, 1 k-point) to 2.3 min (400 atoms, 2 k-points) on 16 vCPUs (AMD EPYC), summing to 25 min.", "r²SCAN DFPT permittivity and Born charges with their ground state (80 atoms, 3×3×3 k-mesh, further k-points of its own for the field's response): 68 s on 16 vCPUs (AMD EPYC).", "phono3py and FourPhonon, phonon Boltzmann transport with three-phonon scattering and randomly sampled four-phonon processes, after a fit of force constants to given forces (80 atoms, 125 three-phonon q-points): 11 min on 32 vCPUs (AMD EPYC).", "Together these used 13 vCPU-hours."]}}